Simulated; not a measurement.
{"formula": "CePm2PN5", "space_group": "I4/mcm", "property": "effective masses", "method": {"name": "r²SCAN without spin–orbit coupling or phonons, as the bare bands' conductivity masses, averaged over each edge's carriers at 300 K", "program": "Our DFT code and BoltzTraP2 26.3.1"}, "notes": ["A carrier's mass is the harmonic mean over directions.", "The distance to the next band is the least at one k-point, among the states within 0.1 eV of the edge.", "A density-of-states mass gives the effective density of states at 300 K, and can lie under the conductivity mass where a band isn't parabolic.", "Real 4f levels, which are left out, can lie within the gap, and then take the place of a band edge.", "Coordinates of k are in the reciprocal axes of the conventional cell.", "The remaining notes are on the crystal's structure and ground state.", "Pm is calculated as trivalent, with its 4f electrons held in the core, so their moment and levels are left out. Its PAW file is pslibrary's, regenerated with an added f projector that was set by agreement with VASP."], "caution": "Some of these results are doubtful; see the notes after them.", "values": {"electron_mass_mₑ": 31, "electron_masses_by_direction_mₑ": {"in the ab plane": 26, "along c": 48}, "electron_density_of_states_mass_mₑ": 26, "effective_density_of_conduction_states_at_300_K_per_cm3": 3.3e+21, "conduction_bottom_at": "Γ", "distance_to_the_next_conduction_band_eV": 0.0, "hole_mass_mₑ": 0.8, "hole_masses_by_direction_mₑ": {"in the ab plane": 0.88, "along c": 0.68}, "hole_density_of_states_mass_mₑ": 1.3, "effective_density_of_valence_states_at_300_K_per_cm3": 3.8e+19, "valence_top_at": "zone-boundary point k = (0.5, 0.5, 0)", "distance_to_the_next_valence_band_eV": 0.03}, "structure": {"cell": {"a": 6.657, "c": 10.648}, "sites": [["Ce", "4a", 0, 0, 0.25], ["Pm", "8h", 0.1759, 0.6759, 0], ["P", "4b", 0, 0.5, 0.25], ["N", "4c", 0, 0, 0], ["N", "16l", 0.1372, 0.6372, 0.3447]], "relaxed_in": "r²SCAN", "starting_structure": "a calculated one from the Alexandria database"}, "ground_state": {"method": "r²SCAN", "program": "our DFT code", "energy_above_hull_meV_per_atom": 3, "magnetic_order_without_the_4f_moments_of_Pm": "none"}, "notes_on_the_results": {"notes": ["HSE06 puts the conduction bottom at zone-boundary point k = (0, 0, 1), so the electrons' masses may differ from these.", "The gap of these bands, 0.45 eV, is well under HSE06's, 1.03, so their edges may be other states than the real ones, or have other shapes.", "The conduction band may be cerium's 4f, which r²SCAN misplaces.", "The remaining notes are on the crystal's structure and ground state.", "In r²SCAN, a gap as narrow as this crystal's is often half the real one, or less."], "on_the_method": {"known_error": "We have no test on bands as narrow as its electrons', whose masses depend strongly on the functional, and whose real carriers often hop as small polarons."}}, "run_times": {"this_property": ["Our DFT code, r²SCAN single point with band energies, 2 runs (18 atoms, 5×5×5 k-mesh): 27 s (bands at 30 k-points) and 27 s (bands at 1 k-point) on 4 vCPUs (Intel Xeon).", "Our DFT code, r²SCAN single point with band energies, 4 runs (18 atoms, 5×5×5 k-mesh): from 14 s (bands at 185 k-points) to 32 s (bands at 246 k-points) on 16 vCPUs (Intel Xeon), summing to 97 s.", "BoltzTraP2, band interpolation and Boltzmann transport (18 atoms, 18 bands, 425 irreducible k-points): 12 s on 4 vCPUs (AMD EPYC).", "Together these used 30 vCPU-minutes."]}}